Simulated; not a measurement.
{"formula": "V9S8", "space_group": "P1", "property": "electronic permittivity and Born charges", "method": {"name": "HSE06 perturbation theory, with the ions held, on the structure from r²SCAN, in its magnetic order", "program": "dft", "known_error": "In our tests of HSE06 on 15 magnetic insulators, beside four in which it gave no value or didn't finish, the electronic permittivity was typically 6% from the measured one, and no crystal's mean error was much over 10%, except in two compounds of Eu, whose values were 20 and 51% too high."}, "notes": ["The indices and the reflectance, at normal incidence, hold well below the gap and above the vibrations, and the polarisability is by Clausius and Mossotti's relation. A single permittivity is a mean over directions, and the single index and the reflectance follow from the mean electronic permittivity. The principal indices are listed lowest first, and the birefringence is their spread.", "Tensors have x along a and y in the plane of a and b, and a Born tensor is that of the atom at its site's listed position, with a row for each direction of the field. An element's sites are numbered in the structure's order.", "The structure's stability wasn't tested in HSE06.", "The remaining notes are on the crystal's structure and ground state.", "r²SCAN can choose the wrong magnetic order, or give one to a crystal that really has none."], "caution": "Some of these results are doubtful; see the notes after them.", "structure": {"cell": {"a": 6.93, "b": 6.479, "c": 6.722, "alpha": 87.77, "beta": 75.42, "gamma": 73.97}, "sites": [["V", "1a", 0, 0, 0], ["V", "1a", 0.0323, 0.6401, 0.2368], ["V", "1a", 0.1411, 0.8185, 0.6022], ["V", "1a", 0.1812, 0.4468, 0.8467], ["V", "1a", 0.368, 0.7227, 0.9215], ["V", "1a", 0.4922, 1.0349, 0.006], ["V", "1a", 0.5357, 0.6429, 0.2444], ["V", "1a", 0.6436, 0.8129, 0.6068], ["V", "1a", 0.8158, 0.7219, 0.9168], ["S", "1a", 0.2119, 0.9256, 0.2532], ["S", "1a", 0.3024, 0.0659, 0.7354], ["S", "1a", 0.3701, 0.4041, 0.1237], ["S", "1a", 0.4626, 0.537, 0.59], ["S", "1a", 0.7017, 0.931, 0.2573], ["S", "1a", 0.7951, 0.0646, 0.7405], ["S", "1a", 0.8755, 0.3964, 0.1113], ["S", "1a", 0.9711, 0.5392, 0.5873]], "relaxed_in": "r²SCAN", "starting_structure": "a guess, made by putting other elements into another crystal's structure, and relaxing or resizing it with learned potentials"}, "values": {"electronic_permittivity": 15.8, "refractive_index": 3.98, "principal_refractive_indices": [3.111, 3.654, 4.951], "birefringence": 1.84, "reflectance_below_the_gap": 0.358, "electronic_polarisability_Å3_per_formula_unit": 55.7, "electronic_permittivity_tensor": [[16.1, -0.59, -4.9], [-0.59, 9.75, 0.02], [-4.9, 0.02, 21.7]], "born_charges_e": [{"site": "V1", "mean": 0.94, "tensor": [[0.58, -0.05, -0.46], [0.22, 1.14, 0.15], [0.7, 0.39, 1.12]]}, {"site": "V2", "mean": 4.29, "tensor": [[4.13, 0.05, -1.6], [-0.37, 1.29, -0.21], [-1.99, -0.02, 7.46]]}, {"site": "V3", "mean": -0.85, "tensor": [[0.63, 0.22, 2.37], [0.35, 0.17, -0.14], [0.77, 0.22, -3.34]]}, {"site": "V4", "mean": 0.92, "tensor": [[1.16, 0.42, 0.25], [0.05, 1.23, 0.16], [-0.24, -0.61, 0.37]]}, {"site": "V5", "mean": -0.59, "tensor": [[-1.87, 0.22, 0.96], [0.33, 0.18, -0.33], [2.04, 0.04, -0.08]]}, {"site": "V6", "mean": 1.33, "tensor": [[2.18, -0.65, 0.08], [-0.24, 1.45, -0.25], [-0.23, -0.34, 0.36]]}, {"site": "V7", "mean": 2.53, "tensor": [[3.66, -1.04, -0.34], [-0.31, 1.5, 0.16], [-1.9, 1.29, 2.44]]}, {"site": "V8", "mean": 0.48, "tensor": [[1.71, 0.37, 0.89], [-0.08, 0.6, 0.01], [1.04, -0.52, -0.86]]}, {"site": "V9", "mean": -0.16, "tensor": [[-1.05, 0.27, -0.71], [-0.53, 0.14, -0.14], [-0.48, -0.7, 0.44]]}, {"site": "S1", "mean": -0.45, "tensor": [[-1.1, -0.73, -0.81], [0.23, -0.44, 0.41], [-0.17, 0.91, 0.19]]}, {"site": "S2", "mean": -1.47, "tensor": [[-1.71, 0.19, 0.24], [0.2, -1.31, -0.26], [0.26, -0.98, -1.38]]}, {"site": "S3", "mean": -1.01, "tensor": [[-0.68, 0.35, -0.47], [0.18, -2.05, -0.64], [-0.78, -0.61, -0.3]]}, {"site": "S4", "mean": -0.75, "tensor": [[-0.15, -0.14, 0.03], [-0.24, -0.37, 0.57], [-0.75, 0.07, -1.72]]}, {"site": "S5", "mean": -0.9, "tensor": [[-2.43, 0.03, -0.63], [-0.02, -0.44, 0.57], [1.09, 1.23, 0.15]]}, {"site": "S6", "mean": -1.57, "tensor": [[-2.3, 0.4, 0.32], [-0.08, -0.76, -0.01], [0.38, -0.21, -1.66]]}, {"site": "S7", "mean": -1.67, "tensor": [[-2.2, 0.38, 0.49], [0.26, -1.85, -0.47], [1.33, -0.83, -0.96]]}, {"site": "S8", "mean": -1.09, "tensor": [[-0.55, -0.28, -0.61], [0.05, -0.49, 0.41], [-1.08, 0.66, -2.22]]}]}, "ground_state": {"method": "r²SCAN", "program": "dft", "energy_above_hull_meV_per_atom": 137, "magnetic_order": "antiferromagnetic"}, "notes_on_the_results": {"notes": ["Those differ slightly, which adds to the error of any difference between the runs, and can by itself fail a check.", "The field's first k-mesh was too coarse, so HSE06's response is from a finer one.", "Where the gap without exact exchange is narrow or closed, as it is here, HSE06's electronic permittivity can be far off.", "The remaining notes are on the crystal's structure and ground state.", "The crystal's relaxation moved far from the starting structure.", "Calculated moments can open a gap as narrow as this crystal's in one that is really a metal, as r²SCAN's do in TaSe₂, though a real gap may also be wider."]}, "run_times": {"this_property": ["HSE06 single point (34 atoms, 18 k-points, spin-polarised): 3.3 min on 16 vCPUs (AMD EPYC).", "HSE06 DFPT permittivity and Born charges with their ground state, with its SCF unconverged (34 atoms, 18 k-points, spin-polarised): 3.5 min on 32 vCPUs (AMD EPYC).", "HSE06 DFPT permittivity and Born charges with their ground state (34 atoms, 18 k-points, spin-polarised): 4.2 h on 32 vCPUs (AMD EPYC).", "PBEsol+U single point, 9 runs (34 atoms, spin-polarised): from 17 s (24 k-points) to 53 s (80 k-points) on 16 vCPUs (AMD EPYC), summing to 4.0 min.", "PBEsol+U search for the lowest filling of the orbitals (34 atoms, 8 k-points, spin-polarised, light settings): 43 s on 4 vCPUs (AMD EPYC).", "PBEsol+U single point with band energies, 2 runs (34 atoms, 80 k-points, spin-polarised): 1.9 min (bands at 67 k-points) and 3.4 min (bands at 156 k-points) on 16 vCPUs (AMD EPYC).", "HSE06 DFPT permittivity and Born charges with their ground state (34 atoms, 60 k-points, further k-points of its own for the field's response, spin-polarised): 53 min on 32 vCPUs (AMD EPYC).", "Together these used 169 vCPU-hours."]}}